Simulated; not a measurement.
{"formula": "NaCuIn2Se4", "space_group": "I-4", "property": "band gap", "method": {"name": "HSE06, without phonons or spin–orbit coupling, but for the values that name the coupling", "program": "dft", "known_error": "In our tests on 80 compounds of Cu or Ag, HSE06 missed the measured gap by 0.35 eV on average, and was usually too narrow."}, "structure": {"cell": {"a": 6.039, "c": 11.804}, "sites": [["Na", "2a", 0, 0, 0], ["Cu", "2c", 0, 0.5, 0.25], ["In", "2b", 0, 0, 0.5], ["In", "2d", 0, 0.5, 0.75], ["Se", "8g", 0.2261, 0.2518, 0.364]], "relaxed_in": "r²SCAN+rVV10", "starting_structure": "a calculated one from the Open Quantum Materials Database"}, "values": {"band_gap_eV": 1.35, "gap_type": "direct", "valence_top_at": "Γ", "conduction_bottom_at": "Γ", "least_direct_gap_eV": 1.35, "band_gap_with_spin_orbit_eV": 1.33}, "ground_state": {"method": "r²SCAN+rVV10", "program": "dft", "energy_above_hull_meV_per_atom": 56, "band_gap_eV": 0.58, "magnetic_order": "none"}, "notes_on_the_results": {"notes": ["The gap with spin–orbit coupling is HSE06's, less the 0.02 eV that the coupling takes from the gap in r²SCAN on this structure."]}, "run_times": {"this_property": ["HSE06 single point with band energies (8 atoms, 75 k-points, bands at 4 k-points): 55 s on 16 vCPUs (Intel Xeon).", "r²SCAN single point, 2 runs (8 atoms): 13 s (4×4×4 k-mesh) and 18 s (200 k-points) on 4 vCPUs (Intel Xeon).", "r²SCAN single point with band energies, 2 runs (8 atoms, 5×5×5 k-mesh): 13 s (bands at 3 k-points) and 28 s (bands at 97 k-points) on 4 vCPUs (Intel Xeon).", "r²SCAN+SOC single point with band energies (8 atoms, 75 k-points, with a search for the band edges over many further k-points): 39 s on 16 vCPUs (Intel Xeon).", "Together these used 30 vCPU-minutes.", "Of these, the runs added for a study of the band edges with spin–orbit coupling (methods run: r²SCAN, r²SCAN+SOC) used 15 vCPU-minutes.", "A calculation may also rest on runs that weren't added for it."]}}